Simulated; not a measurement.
{"formula": "MgNiSi2O6", "space_group": "Pbca", "property": "relaxed structure and formation energy", "method": {"name": "r²SCAN+U (U = 2.4 eV on Ni)", "program": "dft", "known_error": "On oxides and halides with a U in our tests, it missed measured formation enthalpies by 0.03 eV per atom and volumes by 1% on average. Its competing phases and elements may have used any of our builds. Put on one zero, their energies agreed within 0.13 meV per atom in nine of ten, but about one magnetic run in fifty ended in another state."}, "notes": ["A learned potential took the relaxation's first steps, and DFT finished it. No distortion of lower symmetry was looked for, except any that an order of spins or orbitals brings, so the crystal may be unstable against one.", "The hull is built from a list of measured and predicted phases of these elements, in the same method. Most of those were relaxed by a learned potential and then loosely by DFT, which in a few left the potential's cell as it was.", "The energies of the metals with a U, and of O₂, F₂ and Cl₂, each have a shift that is fitted to measured formation enthalpies.", "A label such as Si1 counts that element's sites, in the structure's order.", "The formation energy is relative to hcp Mg, Ni's fitted energy, diamond Si and O₂'s fitted energy.", "The relaxed crystal is itself among the listed phases, one from the Materials Project.", "In our tests on oxides of divalent Mn or Ni, the gap in r²SCAN with a U was mostly too narrow, by up to 1.8 eV.", "r²SCAN+U can choose the wrong magnetic order, or give one to a crystal that really has none."], "caution": "Some of these results are doubtful; see the notes after them.", "values": {"formation_energy_eV_per_atom": -2.759, "energy_above_hull_meV_per_atom": 12, "band_gap_eV": 4.03, "gap_is_direct": false, "least_direct_gap_eV": 4.05, "density_g_per_cm3": 3.77, "volume_Å3_per_atom": 10.37, "magnetic_order": "antiferromagnetic", "kind_of_order_is_decided_in_this_method": false, "net_moment_μB_per_formula_unit": 0.0, "dimensions_of_bonding": 3, "is_polar": false, "nearest_neighbours_Å": {"Si–O": 1.59, "Ni–O": 1.99, "Mg–O": 2.01}, "neighbours": {"Mg": "6 O at 2.01 to 2.15 Å [MgO₆ octahedron, angles 81 to 98°]", "Ni": "6 O (4 at 1.99 to 2.07 and 2 at 2.32 to 2.46 Å) [NiO₆ octahedron, uneven bonds, angles 70 to 109°]", "Si1 and Si2": "4 O at 1.59 to 1.67 Å [SiO₄ tetrahedron, angles 100 to 117°]", "O1 and O6": "1 Si at 1.62 to 1.63 Å, 2 Mg at 2.03 to 2.15 Å and 1 Ni at 2.04 to 2.07 Å", "O2 and O5": "1 Si at 1.59 to 1.60 Å, 1 Mg at 2.01 to 2.03 Å and 1 Ni at 1.99 to 2.01 Å", "O3 and O4": "2 Si at 1.64 to 1.67 Å (128 to 135° apart) and 1 Ni at 2.32 to 2.46 Å"}, "shortest_distances_of_other_pairs_Å": {"Ni–Si": 2.8, "Mg–Ni": 2.91, "Si–Si": 3.0, "Mg–Mg": 3.09, "Mg–Si": 3.15}, "lowest_mixture_of_other_formulas": [{"formula": "MgNiSiO4", "space_group": "Pnma", "share_of_atoms": 0.7, "formation_energy_eV_per_atom": -2.621, "structure_is_from": "OQMD"}, {"formula": "SiO2", "space_group": "P3_221", "share_of_atoms": 0.3, "formation_energy_eV_per_atom": -3.12, "structure_is_from": "the Materials Project"}], "energy_above_that_mixture_meV_per_atom": 12}, "structure": {"cell": {"a": 5.169, "b": 18.217, "c": 8.807}, "sites": [["Mg", "8c", 0.1343, 0.1234, 0.1539], ["Ni", "8c", 0.1448, 0.1233, 0.5095], ["Si", "8c", 0.052, 0.7282, 0.658], ["Si", "8c", 0.2071, 0.0273, 0.8368], ["O", "8c", 0.0347, 0.6832, 0.1597], ["O", "8c", 0.0443, 0.6891, 0.4958], ["O", "8c", 0.0987, 0.553, 0.6948], ["O", "8c", 0.1675, 0.1972, 0.7233], ["O", "8c", 0.1858, 0.5669, 0.9852], ["O", "8c", 0.2023, 0.562, 0.338]], "relaxed_in": "r²SCAN+U (U = 2.4 eV on Ni)", "before_relaxation": {"source": "a calculated one from the Materials Project", "space_group": "Pbca", "cell": {"a": 5.273, "b": 18.474, "c": 9.034}, "sites": [["Mg", "8c", 0.1188, 0.1239, 0.1503], ["Ni", "8c", 0.1244, 0.1245, 0.5021], ["Si", "8c", 0.0648, 0.7274, 0.659], ["Si", "8c", 0.2187, 0.0257, 0.8372], ["O", "8c", 0.0539, 0.6838, 0.1603], ["O", "8c", 0.0679, 0.6876, 0.4998], ["O", "8c", 0.0779, 0.5506, 0.7047], ["O", "8c", 0.1636, 0.198, 0.7313], ["O", "8c", 0.194, 0.5673, 0.9858], ["O", "8c", 0.2139, 0.5636, 0.3395]]}}, "notes_on_the_results": {"notes": ["The lowest orders that were compared lie within 1 meV per magnetic atom of each other, so in this method the crystal would order only below about 10 K, if at all, unless other pairs of spins couple more strongly.", "Through its 6 O, Mg shares edges with 2 Mg and 3 Ni, and corners with 6 Si. Through its 6 O, Ni shares edges with 3 Mg and 1 Si, and corners with 6 Si. Through its 4 O, Si1 shares an edge with 1 Ni, and corners with 3 Mg, 2 Ni and 2 Si (Si–O–Si 135°). Through its 4 O, Si2 shares corners with 3 Mg, 4 Ni and 2 Si (Si–O–Si 128°).", "Another structure of this formula, one from the Materials Project in space group C2/c, lies 15 meV per atom above the crystal.", "The magnetic order is undecided, since the lowest states are too close to rank with confidence.", "The gap depends on the order: in r²SCAN+U and on the same k-points, another state, with a net moment of 0.5 μB per formula unit, has a gap that is 0.13 eV narrower.", "Occupations of the d shells' natural orbitals, out of 1 for each spin, with U = 2.4 eV on Ni: Ni, majority 1.00 × 4, 0.99 and minority 1.00 × 3, 0.15, 0.10.", "The band gap is indirect, from a point near k = (0.33, 0.33, 0.42) to a point near k = (0, 0, 0.38). The least direct gap lies at a point near k = (0.25, 0.33, 0.42). Here k is in the reciprocal axes of the conventional cell."]}, "run_times": {"relaxation_and_ground_state": ["The learned potential PET-OMat, first guess at the structure, which DFT may not use (80 atoms): 17 s on 4 vCPUs (AMD EPYC).", "r²SCAN+U single point, 34 runs (spin-polarised): from 15 s (80 atoms, 8 k-points, light settings) to 4.6 min (80 atoms, 60 k-points) on 16 vCPUs (Intel Xeon), summing to 23 min.", "r²SCAN+U single point (80 atoms, 8 k-points, light settings): 40 s on 4 vCPUs (Intel Xeon).", "r²SCAN+U relaxation (80 atoms, 12 k-points, spin-polarised, 6 steps): 37 s on 16 vCPUs (Intel Xeon).", "r²SCAN+U single point with band energies, 4 runs (80 atoms, 60 k-points, spin-polarised): from 2.3 min (bands at 31 k-points) to 3.6 min (bands at 24 k-points) on 16 vCPUs (Intel Xeon), summing to 12 min.", "Together these used 9.6 vCPU-hours."]}}